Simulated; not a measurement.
{"formula": "CuZnF4", "space_group": "C2/c", "property": "Bader charges", "method": {"name": "r²SCAN+U (U = 3 eV on Cu), with Bader's analysis of the density", "program": "our DFT code", "known_error": "In our tests on over 100 crystals, our DFT code's and VASP's mean charges of an element differed by 0.01 e in the median, and by about 0.3 e at most, in perchlorates, where our DFT code's match a calculation with all the electrons."}, "notes": ["A Bader charge is not an oxidation state: in a salt it's usually smaller, and in an alloy it also counts how the atoms share the space.", "Our own script averages the atoms' charges, and gives any maximum of the density on a bond between two like atoms of a non-metal or metalloid to those atoms.", "The remaining notes are on the crystal's structure and ground state.", "In our tests on five chlorides and bromides, the gap in r²SCAN with a U was up to 1.5 eV too narrow. We have tested no fluoride, whose gap may be several eV too narrow.", "r²SCAN+U can choose the wrong magnetic order, or give one to a crystal that really has none."], "values": {"mean_charges_e": {"Cu": 1.44, "Zn": 1.54, "F": -0.74}, "mean_basin_volumes_Å3": {"Cu": 9.7, "Zn": 8.8, "F": 12.4}}, "structure": {"cell": {"a": 10.909, "b": 5.51, "c": 4.904, "beta": 112.86}, "sites": [["Cu", "4c", 0.25, 0.25, 0], ["Zn", "4e", 0, 0.1983, 0.25], ["F", "8f", 0.1077, 0.1052, 0.6779], ["F", "8f", 0.1357, 0.3842, 0.1736]], "relaxed_in": "r²SCAN+U (U = 3 eV on Cu)", "starting_structure": "a calculated one from the Alexandria database"}, "ground_state": {"method": "r²SCAN+U", "program": "our DFT code", "energy_above_hull_meV_per_atom": 34, "magnetic_order": "antiferromagnetic"}, "run_times": {"this_property": ["Our DFT code, r²SCAN+U single point with Bader charges (24 atoms, 150 k-points, spin-polarised): 57 s on 16 vCPUs (AMD EPYC)."]}}